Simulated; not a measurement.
{"formula": "CaP6N12H4", "space_group": "Cmce", "property": "lattice thermal conductivity", "of": {"temperature_K": 300}, "method": {"name": "the phonons' Boltzmann equation with three-phonon, four-phonon and isotope scattering, and wave-like tunnelling between branches, on forces from r²SCAN", "program": "The DFT code, phono3py 4.13 and FourPhonon 1.3, with our own scripts for the force constants", "known_error": "In our tests near 300 K, some in PBEsol, crystals that were too anharmonic for this method or had imaginary modes came out at 0.3 to 4 times the measured value."}, "notes": ["The crystal is taken as perfectly ordered, and any mixing of its elements on one kind of site, as in a solid solution, would usually lower the conductivity, and greatly if their masses differ widely.", "An element's sites are numbered in the order in which the structure lists them.", "Wavevectors q are in the reciprocal axes of the conventional cell.", "The remaining notes are on the crystal's structure and ground state.", "The gap in r²SCAN is typically 20 to 30% too narrow, by our tests."], "caution": "Some of these results are doubtful; see the notes after them.", "structure": {"cell": {"a": 8.618, "b": 4.91, "c": 22.331}, "sites": [["Ca", "4a", 0, 0, 0], ["P", "8f", 0, 0.0816, 0.2869], ["P", "16g", 0.164, 0.0051, 0.5936], ["N", "8f", 0, 0.0998, 0.4311], ["N", "8f", 0, 0.0968, 0.7725], ["N", "16g", 0.1501, 0.009, 0.3307], ["N", "16g", 0.1946, 0.185, 0.0728], ["H", "16g", 0.2548, 0.001, 0.6904]], "relaxed_in": "r²SCAN", "starting_structure": "a calculated one from the Materials Project"}, "values": {"conductivity_W_per_m_K": null}, "ground_state": {"method": "r²SCAN", "program": "dft", "energy_above_hull_meV_per_atom": 0, "magnetic_order": "none"}, "notes_on_the_results": {"notes": ["The conductivity isn't settled, since the calculation gives its phonons a mean width of 22.1% of their frequencies, counting none as over 100%, which is too wide for the method, whose limit is 8%. That width may be the method's error, since the crystal has stiff bonds, with phonons up to 3427 cm⁻¹, and where such bonds swing, as in a molecular ion, this method can overstate four-phonon scattering. Without four-phonon scattering, whose calculated rates are unsure once they are so high, the mean width would be 1.7%. The fitted force constants give no imaginary phonon.", "The mesh of phonons is too coarse for it. The solution itself came to 3.67 W/(m K), as a mean over directions. That and the figures below may be far off, and count as no values. In our tests, crystals that were too anharmonic mostly came out at 0.4 to 0.9 times their measured conductivities, but CuI at 4 times. The force constants were fitted to the forces in 36 randomly displaced supercells, with Born charges found by perturbation theory with r²SCAN.", "By direction, the solution came to 3.26 W/(m K) along a, 4.78 along b and 2.99 along c.", "The heat capacity is 2.03 MJ/(m³ K). In displacements as large as classical thermal motion's, the cubic forces are 12% of the harmonic ones. The strongest bonds set that figure, which says little of a loosely held atom. Over all the modes, most of which carry little heat, the phonons' widths are on average 22.1% of their frequencies, and would be 1.7% without four-phonon scattering. Four-phonon collisions make 54% of the scattering of those that carry the heat.", "Half of the heat is carried by phonons below 78 cm⁻¹, and nine tenths below 211, in a spectrum that reaches 3427 and whose widest gap runs from 1377 to 3398. Half is carried by free paths of over 27 nm, in modes that hold 0.44% of the heat capacity. Half is carried by phonons that are faster than 4.7 km/s, and half by those that live longer than 4.7 ps. These medians follow whichever modes still carry the heat, so more scattering can raise them.", "By frequency, in steps of 50 cm⁻¹ from zero, the shares of the heat are 17, 45, 20, 8, 3, 2, 1 and 1%, with 4% above 400. By branch, counted from the lowest at each wavevector, the first 6 carry 20, 22, 14, 5, 4 and 3%, and the other 132 together 32%.", "These are the 8 modes with the largest shares of the heat on this mesh of 90 wavevectors, each with its number of equivalent wavevectors, its frequency, speed and lifetime, and their joint share: branch 3 at q = (0, 0, 1/3), ×2, 39 cm⁻¹, 7.3 km/s, 52 ps, 10.5%; branch 1 at q = (1/3, 0, 1/3), ×4, 64 cm⁻¹, 4.8 km/s, 12 ps, 8.2%; branch 2 at q = (0, 1/5, 0), ×2, 75 cm⁻¹, 5.1 km/s, 17 ps, 8.2%; branch 2 at q = (0, 1/5, 1/3), ×4, 78 cm⁻¹, 4.9 km/s, 8.5 ps, 6.4%; branch 8 at q = (0, 1/5, 1/3), ×4, 124 cm⁻¹, 5.7 km/s, 4.8 ps, 4.8%; branch 8 at q = (0, 1/5, 0), ×2, 124 cm⁻¹, 7.8 km/s, 4.2 ps, 4.7%; branch 1 at q = (1/3, 0, 0), ×2, 59 cm⁻¹, 5.1 km/s, 10 ps, 4.5%; branch 1 at q = (0, 1/5, 0), ×2, 65 cm⁻¹, 5.0 km/s, 4.6 ps, 2.1%. The modes nearest Γ also stand for the longer waves that the mesh misses, so their shares, and those of the lowest frequencies, depend on the mesh. The four-phonon rates are sampled at random, so the lifetime and share of a mode that is scattered mostly that way can be far off.", "It would be 175% higher without four-phonon scattering, the same with one isotope of each element, and the same by relaxation times, which treat every collision as resisting the flow. The rise without four-phonon scattering is more than those collisions' share suggests, partly since it rests on modes with little other scattering, which are sampled coarsely. Tunnelling between modes gives 23% of it, or 0.86 W/(m K), which is left out of the shares of the heat above. Our own correction for the longest sound waves, which phono3py's mesh samples poorly, gives 8% of the conductivity. In grains of 100 nm, whose walls scatter every phonon, it is 2.87 W/(m K), or 78% as much. That includes 0.86 W/(m K) of tunnelling, which was calculated again with the walls' scattering added to the modes' widths. Of the heat in those grains, tunnelling aside, half is carried below 96 cm⁻¹ and nine tenths below 283, and the lowest three branches carry 45%. With tunnelling, the conductivity within such a grain is 2.68 W/(m K) along a, 3.74 along b and 2.18 along c. Tunnelling isn't calculated again for the mean values without four-phonon scattering and with one isotope of each element, but is held at 0.86 W/(m K).", "By the fitted force constants, the lowest optical mode at Γ is 58 cm⁻¹, moving the atoms mostly along a, with 51% of its kinetic energy on P (31% on P2 and 20% on P1) and 47% on N (17% on N3 and 14% on N4); and the lowest mode of the waves that double the cell, at q = (0, 0, 1/2), is 34 cm⁻¹, moving the atoms mostly along a, with 48% of its kinetic energy on P (31% on P2 and 16% on P1) and 43% on N (14% on N3 and 14% on N4). Under 40 cm⁻¹ the fit can be off by tens of cm⁻¹, and can hide a weak instability. A mode can be low because its atoms are heavy, so these shares needn't show which atom is held most loosely.", "At 300 K its phonons are strongly damped. Heat then also shifts their frequencies, which is left out, and can change the value by a third or more. The widths and the four-phonon share may be too high, and the conductivity too low, since the crystal has stiff bonds, with phonons up to 3427 cm⁻¹, and where such bonds swing, as in a molecular ion, this method can overstate four-phonon scattering. Hydrogen's zero-point motion is large, and its effect on the force constants is left out. In our test, r²SCAN gave LiH 1.5 times its measured conductivity, and NaH 3 times a pressed pellet's.", "A separate calculation of its harmonic spectrum, by frozen waves, found no imaginary mode at its own wavevectors."]}, "run_times": {"this_property": ["Drawing of randomly displaced supercells: 4 s on 4 vCPUs (Intel Xeon).", "r²SCAN single point, 40 runs: from 11 s (230 atoms, 2 k-points) to 39 s (230 atoms, 4 k-points) on 16 vCPUs (AMD EPYC), summing to 13 min.", "r²SCAN DFPT permittivity and Born charges with their ground state (46 atoms, 25 k-points, further k-points of its own for the field's response): 29 s on 16 vCPUs (AMD EPYC).", "phono3py and FourPhonon, phonon Boltzmann transport with three-phonon scattering and randomly sampled four-phonon processes, after a fit of force constants to given forces (46 atoms, 90 three-phonon q-points): 11 min on 16 vCPUs (AMD EPYC).", "Together these used 6.5 vCPU-hours."]}}